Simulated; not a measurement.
{"formula": "Hf3N4", "space_group": "I-43d", "property": "the elastic constants, and the bulk, shear and Young's moduli", "method": {"name": "small strains, starting from the crystal as relaxed in vdW-DF2", "program": "VASP 6.6.1", "run_in": "vdW-DF2", "as_run": ["VASP strained the relaxed crystal, in vdW-DF2."], "in_general": "The cell is strained slightly along each independent direction, its atoms are relaxed, and the elastic constants are read from the stresses, in the ground state's own method and magnetic order. The moduli are Hill's means for a dense polycrystal at 0 K. They say how a perfect crystal gives at first, and nothing of when it yields or breaks. Our DFT code, VASP or ABINIT gives the forces and stresses, and our own scripts fit the constants to them. Outside our DFT code they also relax the atoms, and they correct VASP's stress for its cutoff."}, "notes": ["VASP strained the relaxed crystal, in vdW-DF2."], "values": {"bulk_modulus_in_GPa": 129, "shear_modulus_in_GPa": 45, "Young's_modulus_in_GPa": 122}, "structure": {"cell": {"a": 6.903}, "sites": [["Hf", "12a", 0.375, 0, 0.25], ["N", "16c", 0.0582, 0.0582, 0.0582]], "relaxed_in": "vdW-DF2", "starting_structure": "a measured one from the Crystallography Open Database"}, "notes_on_the_results": {"notes": ["Elastic constants in GPa (atoms relaxed under strains of about 1%): C₁₁ = 224, C₁₂ = 82.0, C₄₄ = 33.2.", "A polycrystal, by Hill's mean: bulk modulus 129 GPa, shear modulus 45.3 GPa, Young's modulus 122 GPa, Poisson's ratio 0.34."]}, "run_times": {"this_calculation": ["The learned potential PET-OMat, finite-difference Hessian to precondition DFT's relaxation, 3 runs (14 atoms): 9 s each on 4 vCPUs (AMD EPYC), summing to 27 s.", "VASP, vdW-DF2 relaxation in a fixed cell for the elastic constants, 3 runs (14 atoms, 5×5×5 k-mesh): from 67 s (2 steps) to 6.9 min (5 steps) on 16 vCPUs, summing to 14 min.", "Together these used 3.7 vCPU-hours."]}}